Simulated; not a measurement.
{"formula": "C18H10F2N2O4", "space_group": "P2_1/c", "property": "Bader charges", "method": {"name": "r²SCAN+rVV10, with Bader's analysis of the density", "program": "our DFT code", "known_error": "In our tests on over 100 crystals, our DFT code's and VASP's mean charges of an element differed by 0.01 e in the median, and by about 0.3 e at most, in perchlorates, where our DFT code's match a calculation with all the electrons."}, "notes": ["Sites are numbered by element in the order of the structure's list, and are given only where an element's atoms differ by 0.05 e or more.", "A Bader charge is not an oxidation state: in a salt it's usually smaller, and in an alloy it also counts how the atoms share the space.", "Our own script averages the atoms' charges, and gives any maximum of the density on a bond between two like atoms of a non-metal or metalloid to those atoms."], "caution": "The crystal's structure or ground state is in some doubt; see the notes after the results.", "structure": {"cell": {"a": 12.124, "b": 3.653, "c": 17.66, "beta": 117.52}, "sites": [["C", "4e", 0.0089, 0.164, 0.434], ["C", "4e", 0.0118, 0.1647, 0.8629], ["C", "4e", 0.0951, 0.6359, 0.7124], ["C", "4e", 0.1081, 0.5322, 0.0739], ["C", "4e", 0.2097, 0.7305, 0.2204], ["C", "4e", 0.217, 0.5709, 0.153], ["C", "4e", 0.3856, 0.1967, 0.9487], ["C", "4e", 0.4134, 0.0326, 0.0341], ["C", "4e", 0.477, 0.1456, 0.9194], ["H", "4e", 0.1002, 0.063, 0.8702], ["H", "4e", 0.094, 0.5069, 0.7672], ["H", "4e", 0.2502, 0.201, 0.0253], ["H", "4e", 0.2921, 0.7379, 0.781], ["H", "4e", 0.3045, 0.029, 0.6585], ["O", "4e", 0.2886, 0.1307, 0.4092], ["O", "4e", 0.3318, 0.062, 0.0622], ["N", "4e", 0.114, 0.1279, 0.5074], ["F", "4e", 0.4526, 0.2088, 0.3435]], "relaxed_in": "r²SCAN+rVV10", "starting_structure": "a measured one from the Crystallography Open Database"}, "values": {"mean_charges_e": {"C": 0.37, "H": 0.21, "O": -1.18, "N": -1.3, "F": -0.67}, "charges_of_unlike_sites_e": {"C1": 0.54, "C2": -0.03, "C3": -0.03, "C4": 0.54, "C5": -0.01, "C6": -0.01, "C7": 1.03, "C8": 0.73, "C9": 0.54, "H1": 0.1, "H2": 0.08, "H3": 0.65, "H4": 0.1, "H5": 0.1, "O1": -1.16, "O2": -1.21}, "mean_basin_volumes_Å3": {"C": 8.9, "H": 5.1, "O": 16.8, "N": 13.8, "F": 15.3}}, "ground_state": {"method": "r²SCAN+rVV10", "program": "our DFT code", "energy_above_hull_meV_per_atom": 324, "magnetic_order": "none"}, "notes_on_the_results": {"notes": ["The basins leave out 3% of the cell, where the density is under 0.001 electrons per bohr³.", "The remaining notes are on the crystal's structure and ground state.", "Its volume ends 7% smaller than in the measured structure from which it began. The calculation leaves out thermal and zero-point expansion.", "In our tests on crystals of molecules, so narrow a gap in r²SCAN+rVV10 was typically 25 to 40% narrower than HSE06's, which may itself be too narrow."]}, "run_times": {"this_property": ["Our DFT code, r²SCAN+rVV10 single point with Bader charges (72 atoms, 60 k-points): 56 s on 16 vCPUs (Intel Xeon)."]}}